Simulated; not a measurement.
{"formula": "SrNb8O14", "space_group": "Pbam", "property": "barrier to an ion's migration", "of": {"ion": "O", "charge": -2, "mechanism": "interstitial", "path": "the easiest"}, "method": {"name": "r²SCAN in a supercell, on paths from nudged elastic bands in the learned potential PET-OMat", "program": "The DFT code, with UPET 0.3.1 and ASE 3.30 for the paths", "known_error": "For insulators' own interstitials we have compared only four barriers with measurements, and plain r²SCAN was 0.2 to 0.4 eV too low for F in three fluorites, and 0.06 for Ag in AgBr."}, "notes": ["Within one search, any second potential only recalculates the energies, with no atom moved, and its figures aren't given here."], "caution": "The crystal's structure or ground state is in some doubt; see the notes after the results.", "values": {"barrier_eV": null}, "structure": {"cell": {"a": 9.255, "b": 10.281, "c": 5.949}, "sites": [["Sr", "2a", 0, 0, 0], ["Nb", "4g", 0.1195, 0.335, 0], ["Nb", "4h", 0.117, 0.8371, 0.5], ["Nb", "8i", 0.1253, 0.5767, 0.2313], ["O", "2b", 0, 0, 0.5], ["O", "2d", 0, 0.5, 0.5], ["O", "4g", 0.2365, 0.1514, 0], ["O", "4h", 0.233, 0.6802, 0.5], ["O", "8i", 0.0057, 0.7537, 0.2466], ["O", "8i", 0.2393, 0.9136, 0.2468]], "relaxed_in": "r²SCAN", "starting_structure": "a measured one from the Crystallography Open Database"}, "ground_state": {"method": "r²SCAN", "program": "dft", "energy_above_hull_meV_per_atom": 0, "magnetic_order": "none"}, "notes_on_the_results": {"notes": ["No barrier is given, since with the charge of O as a simple ion, the supercell of one of the interstitial's forms has no gap left, so either that isn't its charge or the supercell is too small.", "The search ran in the learned potential PET-OMat, in a supercell of 92 atoms that repeats every 11.0 Å, with the crystal's lattice held. The interstitial is made by adding O²⁻, against a uniform background charge.", "As the potential relaxes it in this supercell, without DFT, the interstitial can rest in several forms. Form A is a pair of O atoms 2.26 Å apart that share one O1 site. Form B, which is 0.87 eV higher, is at (0.17, 0.44, 0.50), with 3 Nb at 1.96 to 2.08 Å and 3 O at 2.24 Å. Form C, which is 0.92 eV higher, is at (0.08, 0.39, 0.31), with 3 Nb at 1.98 to 2.02 Å and 3 O at 2.26 Å. Form D, which is 1.20 eV higher, is at (0.48, 0.01, 0.05), with 6 Nb at 2.11 to 2.30 Å and 7 O at 2.64 to 2.98 Å. Form E, which is 1.26 eV higher, is at (0.01, 0.33, 0.50), with 3 Nb at 1.98 to 2.13 Å and 4 O at 2.26 to 2.46 Å. Form I, which is 1.56 eV higher, is a pair of O atoms 2.25 Å apart that share one O6 site. Form F is 1.33 eV higher, G is 1.44 eV higher, H is 1.50 eV higher and J is 1.97 eV higher. In r²SCAN, form A is the lowest, and form C is 0.73 eV higher and form I is 1.20 eV higher.", "Energies are counted from the interstitial's lowest form, and the potential's values, in the same supercell, are in brackets. Those values, all of the potential's other figures below and the lengths of the hops come from structures that the potential relaxed and DFT didn't. The interstitial's hops calculated in r²SCAN are one from form C to form I, in which 2 atoms move together, by 1.15 and 0.83 Å, with its saddle at 1.20 eV (1.56); one from form A to form I, in which 3 atoms move, but not in step, by 2.13, 1.14 and 1.12 Å, at 1.20 eV (1.56); one from form C to form C, in which 2 atoms move together, by 1.80 and 1.80 Å, at 1.44 eV (1.56); another from form C to form C, in which 2 atoms move together, by 1.80 and 1.80 Å, at 1.44 eV (1.56).", "The potential's own energies, on structures that it relaxed and DFT didn't, give 1.56 eV in this supercell. DFT has no energy for the saddle that limits the path, so none of its figures counts as a value.", "The remaining notes are on the crystal's structure and ground state.", "In r²SCAN, a gap as narrow as this crystal's is often half the real one, or less."]}, "run_times": {"this_property": ["The learned potential PET-MAD, relaxations and nudged elastic bands for an interstitial's hops, then single points of the smaller cell in PET-OMat (93 atoms, at least 11 paths, minima and saddles relaxed again with 277 atoms): 2.1 h on 16 vCPUs (AMD EPYC).", "The learned potential PET-OMat, relaxations and nudged elastic bands for an interstitial's hops, then single points of the smaller cell in PET-MAD (93 atoms, at least 23 paths, minima and saddles relaxed again with 277 atoms): 92 min on 16 vCPUs (Intel Xeon).", "The learned potential PET-OMat, finite-difference Hessian to precondition DFT's steps, 7 runs (93 atoms): 46 to 68 s each on 4 vCPUs, summing to 6.5 min.", "r²SCAN single point, 34 runs (93 atoms, 4 k-points, charged cell): 15 to 32 s each on 16 vCPUs (AMD EPYC), summing to 12 min.", "Together these used 61 vCPU-hours."]}}